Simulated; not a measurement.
{"formula": "Zn2TeSe", "space_group": "R3m", "property": "point defect", "of": {"defect": "interstitial H"}, "method": {"name": "DD-RSH-CAM supercell at one k-point, with the atoms held where r²SCAN+rVV10 left them after a search in PBEsol, and corrected for its size", "program": "VASP 6.6.1, with our DFT code for the band gap and the permittivities, and pydefect 0.10.1 for the correction", "known_error": "Hydrogen's levels were 0.13 eV from measured ones on average in eight semiconductors."}, "notes": ["Charges from +1 to −1 were calculated, in a supercell of 48 atoms whose images lie 11.0 Å apart. There, at one mean-value k-point, away from Γ, VASP relaxed eleven defect structures with PBEsol, and then, with r²SCAN+rVV10, the best at each charge that the defect held. A relaxation stops, often at its first step in the second functional, once it is predicted to gain under 4 meV more in the first or 8 meV in the second, and that gain is counted. One that runs out of steps may have up to 50 meV left. The size correction (after Kumagai and Oba) uses a static permittivity of 10.0 to 10.2 by axis.", "VASP then ran DD-RSH-CAM on four of the defect's structures and on the perfect cell, with the atoms held. Those are the states that were stable in r²SCAN or might become so, and the hybrid hasn't tested any other charge. The valence-band top is the perfect cell's highest level, moved by r²SCAN's step from its k-point to the true top, and the gap of 2.0 eV is DD-RSH-CAM's by our DFT code. These values leave out spin–orbit coupling, which narrows the ground state's gap by 0.26 eV. DD-RSH-CAM's share of exact exchange falls from 100% at short range to 14% at long range, which is the inverse of the crystal's electronic permittivity, and is half way between at 0.4 Å.", "Only its likeliest places were calculated, so a lower one may have been missed. Only the nearest neighbours are listed, so longer bonds may be left out.", "The remaining notes are on the crystal's structure and ground state.", "Without spin–orbit coupling, a narrow gap in r²SCAN+rVV10 of a compound of Sb, Te, Hg or Tl can be too wide as well as too narrow.", "With spin–orbit coupling a gap in r²SCAN+rVV10 is usually too narrow, so it needn't be nearer the real one than the gap without."], "caution": "The crystal's structure or ground state is in some doubt; see the notes after the results.", "values": {"host_band_gap_eV": 2.0, "stable_charges": [1, -1], "transition_levels": [{"charges": "+1/-1", "above_valence_band_eV": 1.11, "below_conduction_band_eV": 0.89}]}, "structure": {"cell": {"a": 4.151, "c": 20.311}, "sites": [["Zn", "3a", 0, 0, 0], ["Zn", "3a", 0, 0, 0.4894], ["Te", "3a", 0, 0, 0.6189], ["Se", "3a", 0, 0, 0.1201]], "relaxed_in": "r²SCAN+rVV10", "starting_structure": "a calculated one from the Materials Project"}, "ground_state": {"method": "r²SCAN+rVV10", "program": "our DFT code", "energy_above_hull_meV_per_atom": 31, "magnetic_order": "none"}, "notes_on_the_results": {"notes": ["As the Fermi level rises through the gap, the defect's charge goes from +1 to −1. (+1/−1) lies 1.11 eV above the valence-band top and 0.89 eV below the conduction-band bottom. It takes more than one electron at once (negative U), and there the charge 0 lies 0.60 eV higher.", "Counting from the valence-band top, the study from r²SCAN+rVV10's energies, in HSE06's gap of 1.5 eV, has (+1/−1) at 0.83 eV. That puts (+1/−1) 0.72 eV below HSE06's conduction-band bottom.", "At a charge of +1, it has 1 Se at 1.49 Å, and one Zn atom has moved 0.8 Å away from it. At a charge of −1, it has 2 Zn at 1.67 to 1.79 Å.", "The remaining notes are on the crystal's structure and ground state.", "Another structure of this formula, one from Alexandria in space group I-42d, lies 17 meV per atom below the crystal."]}, "run_times": {"this_property": ["Our DFT code, r²SCAN DFPT permittivity and Born charges with their ground state (4 atoms, 256 k-points, 864-point k-mesh for the density and further k-points of its own for the field's response): 63 s on 4 vCPUs (AMD EPYC).", "Our DFT code, RPA@r²SCAN dielectric matrix at one q-point with its ground state (4 atoms, 4 k-points, 907 empty bands, 150 eV screening cutoff): 15 s on 16 vCPUs (AMD EPYC).", "Our DFT code, DD-RSH-CAM single point (4 atoms, 196 k-points): 61 s on 16 vCPUs (Intel Xeon).", "Our DFT code, r²SCAN single point, 2 runs (4 atoms): 4 s (108 k-points) and 7 s (392 k-points) on 4 vCPUs.", "Our DFT code, r²SCAN single point with band energies, 3 runs (4 atoms): from 5 s (108 k-points, bands at 68 k-points) to 9 s (108 k-points, bands at 3 k-points) on 4 vCPUs, summing to 19 s.", "Our DFT code, HSE06 single point (4 atoms, 196 k-points): 26 s on 16 vCPUs (Intel Xeon).", "Our DFT code, r²SCAN DFPT Γ-point phonons, permittivity and Born charges with their ground state (4 atoms, 256 k-points, 864-point k-mesh for the density and further k-points of its own for the field's response): 2.5 min on 4 vCPUs (Intel Xeon Platinum 8488C).", "pydefect, finite-size charge corrections, 17 runs: 2 to 3 s each on 4 vCPUs, summing to 39 s.", "Its runs, timed or not, include those on the perfect crystal, and the semilocal search for the defect's structures."]}}